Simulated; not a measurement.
{"formula": "Na7Co2O6", "space_group": "C2/c", "property": "formation and cohesive energy", "units": {"formation energy": "eV per atom", "cohesive energy": "eV per atom"}, "notes": ["The measured volume is a single paper's, mostly at room temperature, and other papers' can differ from it by 1 or 2%.", "These energies are for 0 K, without zero-point motion, and without spin–orbit coupling unless their method names it.", "The starting structure is a measured one from the Crystallography Open Database, with 30 atoms in the primitive cell.", "The ground states with a U are in r²SCAN+U (U = 2.3 eV on Co) and PBE+U (U = 3.32 eV on Co).", "Each ground state has the lowest of a few collinear magnetic orders, which needn't be the real crystal's.", "A method without structure_from relaxed the crystal itself. Its time sums all of its runs on this crystal, with any search of magnetic orders. A method with structure_from starts from that ground state, whose runs its time leaves out, and so does one with relaxed_again_from, which then relaxes the crystal by its own method. Runs on elements and free atoms, which many crystals share, are mostly left out too. Machines differ, so like runs' times can differ severalfold. K-points are counted before symmetry."], "notes_on_several_methods": [{"methods": ["LDA", "BLYP", "PBE", "PBEsol", "revPBE", "RPBE", "BEEF-vdW", "optB86b-vdW", "optB88-vdW", "PBE+D3", "rev-vdW-DF2", "revPBE+D3", "rVV10", "vdW-DF-cx", "vdW-DF2", "vdW-DF3-opt2", "LAK", "MS2", "r²SCAN", "r²SCAN+D3", "r²SCAN+D4", "r²SCAN+rVV10"], "note": "The ground state's runs didn't search the filling of the open d or f shell, so a state of lower energy, perhaps with a gap, may have been missed."}], "calculated": {"the local density approximation": [{"method": "LDA", "program": "our DFT code", "notes": ["Its PAW files were made for PBE, and in tests two programs' LDA formation energies typically differed by 0.01 eV per atom, and by 0.02 in oxides."], "values": {"formation energy": -1.402}, "volume_above_measured_percent": -8.5, "magnetic_order": "antiferromagnetic", "vCPU_hours": 3.5, "longest_run": "Our DFT code, LDA single point with band energies (30 atoms, 240 k-points, bands at 166 k-points, spin-polarised): 5.6 min on 16 vCPUs (AMD EPYC)"}], "GGAs": [{"method": "BLYP", "program": "our DFT code", "values": {"formation energy": -1.43}, "volume_above_measured_percent": 3.7, "magnetic_order": "antiferromagnetic", "vCPU_hours": 3.0, "longest_run": "Our DFT code, BLYP single point with band energies (30 atoms, 240 k-points, bands at 166 k-points, spin-polarised): 3.3 min on 16 vCPUs (AMD EPYC)"}, {"method": "PBE", "program": "VASP 6.6.1", "values": {"formation energy": -1.252}, "volume_above_measured_percent": 1.7, "magnetic_order": "antiferromagnetic"}, {"method": "PBE", "program": "our DFT code", "values": {"formation energy": -1.251}, "volume_above_measured_percent": 1.5, "magnetic_order": "antiferromagnetic", "vCPU_hours": 2.5, "longest_run": "Our DFT code, PBE single point with band energies (30 atoms, 240 k-points, bands at 166 k-points, spin-polarised): 2.9 min on 16 vCPUs (Intel Xeon)"}, {"method": "PBEsol", "program": "our DFT code", "values": {"formation energy": -1.244}, "volume_above_measured_percent": -2.7, "magnetic_order": "antiferromagnetic", "vCPU_hours": 2.1, "longest_run": "Our DFT code, PBEsol single point with band energies (30 atoms, 240 k-points, bands at 166 k-points, spin-polarised): 91 s on 16 vCPUs (AMD EPYC)"}, {"method": "PBEsol", "program": "VASP 6.6.1", "values": {"formation energy": -1.246}, "volume_above_measured_percent": -2.3, "magnetic_order": "antiferromagnetic"}, {"method": "revPBE", "program": "our DFT code", "values": {"formation energy": -1.172}, "volume_above_measured_percent": 6.3, "magnetic_order": "antiferromagnetic", "vCPU_hours": 3.3, "longest_run": "Our DFT code, revPBE single point (60 atoms, 50 k-points, spin-polarised, light settings): 3.0 min on 16 vCPUs (Intel Xeon)"}, {"method": "RPBE", "program": "our DFT code", "values": {"formation energy": -1.173}, "volume_above_measured_percent": 7.3, "magnetic_order": "antiferromagnetic", "vCPU_hours": 2.6, "longest_run": "Our DFT code, RPBE single point with band energies (30 atoms, 200 k-points, bands at 155 k-points, spin-polarised): 2.5 min on 16 vCPUs (Intel Xeon)"}], "GGAs with dispersion forces": [{"method": "BEEF-vdW", "program": "VASP 6.6.1", "values": {"formation energy": -1.323}, "volume_above_measured_percent": 2.5, "magnetic_order": "antiferromagnetic"}, {"method": "optB86b-vdW", "program": "VASP 6.6.1", "values": {"formation energy": -1.361}, "volume_above_measured_percent": -1.7, "magnetic_order": "antiferromagnetic"}, {"method": "optB88-vdW", "program": "VASP 6.6.1", "values": {"formation energy": -1.457}, "volume_above_measured_percent": -1.8, "magnetic_order": "antiferromagnetic"}, {"method": "PBE+D3", "program": "our DFT code", "values": {"formation energy": -1.311}, "volume_above_measured_percent": -3.4, "magnetic_order": "antiferromagnetic", "vCPU_hours": 3.3, "longest_run": "Our DFT code, PBE+D3 single point with band energies (30 atoms, 240 k-points, bands at 166 k-points, spin-polarised): 2.8 min on 16 vCPUs (Intel Xeon)"}, {"method": "rev-vdW-DF2", "program": "VASP 6.6.1", "values": {"formation energy": -1.355}, "volume_above_measured_percent": -1.3, "magnetic_order": "antiferromagnetic"}, {"method": "revPBE+D3", "program": "our DFT code", "values": {"formation energy": -1.283}, "volume_above_measured_percent": -3.3, "magnetic_order": "antiferromagnetic", "vCPU_hours": 2.7, "longest_run": "Our DFT code, revPBE+D3 single point with band energies (30 atoms, 240 k-points, bands at 166 k-points, spin-polarised): 3.1 min on 16 vCPUs (AMD EPYC)"}, {"method": "rVV10", "program": "VASP 6.6.1", "values": {"formation energy": -1.417}, "volume_above_measured_percent": -0.9, "magnetic_order": "antiferromagnetic"}, {"method": "vdW-DF-cx", "program": "VASP 6.6.1", "values": {"formation energy": -1.288}, "volume_above_measured_percent": -0.5, "magnetic_order": "antiferromagnetic"}, {"method": "vdW-DF2", "program": "VASP 6.6.1", "values": {"formation energy": -1.596}, "volume_above_measured_percent": 2.5, "magnetic_order": "antiferromagnetic"}, {"method": "vdW-DF3-opt2", "program": "VASP 6.6.1", "values": {"formation energy": -1.374}, "volume_above_measured_percent": -2.4, "magnetic_order": "antiferromagnetic"}], "meta-GGAs": [{"method": "LAK", "program": "VASP 6.6.1", "values": {"formation energy": -1.548}, "volume_above_measured_percent": -3.0, "magnetic_order": "antiferromagnetic"}, {"method": "MS2", "program": "VASP 6.6.1", "notes": ["In our tests on magnetic metals, MS2's runs in VASP on one structure settled in states up to 0.17 eV per atom apart."], "values": {"formation energy": -1.284}, "volume_above_measured_percent": -3.1, "magnetic_order": "antiferromagnetic, undecided", "notes_on_the_results": {"notes": ["Its formation energy is from bcc Na (space group Im-3m), ferromagnetic fcc Co (space group Fm-3m, not its usual form) and O₂ molecules."]}}, {"method": "r²SCAN", "program": "our DFT code", "values": {"formation energy": -1.443, "cohesive energy": 3.71}, "volume_above_measured_percent": -3.1, "magnetic_order": "antiferromagnetic", "vCPU_hours": 3.1, "longest_run": "Our DFT code, r²SCAN single point (30 atoms, 100 k-points, spin-polarised, light settings): 2.3 min on 16 vCPUs (Intel Xeon)", "notes_on_the_results": {"notes": ["Its formation energy is from bcc Na (space group Im-3m), ferromagnetic fcc Co (space group Fm-3m, lower in r²SCAN than its usual form) and O₂ molecules."]}}, {"method": "r²SCAN", "program": "VASP 6.6.1", "values": {"formation energy": -1.462, "cohesive energy": 3.71}, "volume_above_measured_percent": -3.7, "magnetic_order": "antiferromagnetic", "notes_on_the_results": {"notes": ["Its formation energy is from bcc Na (space group Im-3m), ferromagnetic fcc Co (space group Fm-3m, lower in r²SCAN than its usual form) and O₂ molecules."]}}, {"method": "r²SCAN+D3", "program": "our DFT code", "values": {"formation energy": -1.477}, "volume_above_measured_percent": -5.2, "magnetic_order": "antiferromagnetic", "vCPU_hours": 4.4, "longest_run": "Our DFT code, r²SCAN+D3 single point with band energies (30 atoms, 240 k-points, bands at 166 k-points, spin-polarised): 6.2 min on 16 vCPUs (AMD EPYC)"}, {"method": "r²SCAN+D4", "program": "our DFT code", "values": {"formation energy": -1.455}, "volume_above_measured_percent": -3.8, "magnetic_order": "antiferromagnetic", "vCPU_hours": 3.1, "longest_run": "Our DFT code, r²SCAN+D4 single point with band energies (30 atoms, 240 k-points, bands at 166 k-points, spin-polarised): 2.3 min on 16 vCPUs (AMD EPYC)"}, {"method": "r²SCAN+rVV10", "program": "our DFT code", "values": {"formation energy": -1.458, "cohesive energy": 3.79}, "volume_above_measured_percent": -4.5, "magnetic_order": "antiferromagnetic", "vCPU_hours": 3.6, "longest_run": "Our DFT code, r²SCAN+rVV10 single point with band energies (30 atoms, 240 k-points, bands at 166 k-points, spin-polarised): 3.5 min on 16 vCPUs (AMD EPYC)", "notes_on_the_results": {"notes": ["Its formation energy is from bcc Na (space group Im-3m), ferromagnetic fcc Co (space group Fm-3m, lower in r²SCAN+rVV10 than its usual form) and O₂ molecules."]}}], "functionals with a Hubbard U": [{"method": "PBE+U", "program": "our DFT code", "is_fitted_to_such_measurements": true, "notes": ["The reference energies of O₂, F₂, Cl₂ and each metal with a U, and most values of U, were fitted to measured formation enthalpies, which may have included this crystal's."], "values": {"formation energy": -1.434}, "volume_above_measured_percent": 1.7, "magnetic_order": "antiferromagnetic, undecided", "vCPU_hours": 13, "longest_run": "Our DFT code, PBE+U single point (30 atoms, 72 k-points, spin-polarised, light settings): 9.5 min on 16 vCPUs (Intel Xeon)"}, {"method": "r²SCAN+U", "program": "our DFT code", "is_fitted_to_such_measurements": true, "notes": ["The reference energies of O₂, F₂, Cl₂ and each metal with a U, and most values of U, were fitted to measured formation enthalpies, which may have included this crystal's."], "values": {"formation energy": -1.452}, "volume_above_measured_percent": -2.1, "magnetic_order": "ferrimagnetic", "vCPU_hours": 116, "longest_run": "Our DFT code, r²SCAN+U relaxation (60 atoms, 60 k-points, spin-polarised, 16 steps): 2.6 h on 32 vCPUs (AMD EPYC)", "notes_on_the_results": {"notes": ["Its relaxed structure has space group Cc."]}}], "hybrid functionals": [{"method": "HSE06", "program": "our DFT code", "values": {"formation energy": -1.383}, "volume_above_measured_percent": -1.0, "magnetic_order": "ferrimagnetic", "vCPU_hours": 156, "longest_run": "Our DFT code, HSE06 relaxation (30 atoms, 30 k-points, spin-polarised, 6 steps): 87 min on 32 vCPUs (Intel Xeon)"}, {"method": "HSE06+D3", "program": "our DFT code", "values": {"formation energy": -1.463}, "volume_above_measured_percent": -7.1, "magnetic_order": "ferrimagnetic", "vCPU_hours": 122, "longest_run": "Our DFT code, HSE06+D3 single point (30 atoms, 30 k-points, spin-polarised): 49 min on 32 vCPUs (Intel Xeon)"}, {"method": "HSEsol", "program": "our DFT code", "values": {"formation energy": -1.399}, "volume_above_measured_percent": -4.1, "magnetic_order": "ferrimagnetic", "vCPU_hours": 369, "longest_run": "Our DFT code, HSEsol relaxation (30 atoms, 30 k-points, spin-polarised, 11 steps): 2.9 h on 32 vCPUs (Intel Xeon)"}, {"method": "PBE0", "program": "our DFT code", "values": {"formation energy": -1.397}, "volume_above_measured_percent": -1.1, "magnetic_order": "ferrimagnetic", "vCPU_hours": 232, "longest_run": "Our DFT code, PBE0 relaxation (30 atoms, 30 k-points, spin-polarised, 11 steps): 2.5 h on 32 vCPUs (Intel Xeon)"}, {"method": "r²SCAN0", "program": "our DFT code", "values": {"formation energy": -1.535}, "volume_above_measured_percent": -3.8, "magnetic_order": "ferrimagnetic", "vCPU_hours": 158, "longest_run": "Our DFT code, r²SCAN0 relaxation (30 atoms, 30 k-points, spin-polarised, 9 steps): 2.5 h on 32 vCPUs (Intel Xeon)", "notes_on_the_results": {"notes": ["Its formation energy is from bcc Na (space group Im-3m), hcp Co (space group P6_3/mmc, antiferromagnetic in the lowest state that our search found in r²SCAN0, unlike the real metal) and O₂ molecules."]}}, {"method": "r²SCANh", "program": "our DFT code", "values": {"formation energy": -1.463}, "volume_above_measured_percent": -3.8, "magnetic_order": "antiferromagnetic, undecided", "vCPU_hours": 65, "longest_run": "Our DFT code, r²SCANh relaxation (30 atoms, 30 k-points, spin-polarised, 4 steps): 27 min on 32 vCPUs (Intel Xeon)"}]}, "without_a_value": [{"methods": ["SCAN in VASP"], "why": "Our set-up doesn't run it."}, {"methods": ["AM05 in VASP"], "why": "It ran, and gave no value of this that we count. Its report says: Elemental O couldn't be calculated in AM05, so there is no formation energy."}, {"methods": ["r²SCAN in ABINIT", "revTPSS in VASP"], "why": "It gave no result. It was stopped before it finished."}, {"methods": ["r²SCAN-L in VASP"], "why": "Our set-up doesn't run it."}, {"methods": ["OFR2 in VASP"], "why": "Our set-up doesn't run it."}]}